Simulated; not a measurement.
{"formula": "Y3Mg3Ir2Zn", "space_group": "P-62m", "property": "electric field gradients and quadrupole couplings", "method": {"name": "r²SCAN", "program": "dft", "known_error": "These runs use's own PAW data, which differ from the ground state's."}, "notes": ["The gradients are for atoms at rest. Vzz is the tensor's principal value of largest size. A coupling is the size of eQVzz/h, for the isotope's tabulated quadrupole moment Q (Stone, IAEA, INDC(NDS)-0833, 2021).", "Spin–orbit coupling is left out, which can move the gradients at and beside Ir. In our tests it moved some heavy elements' by next to nothing, and Bi's in Bi₂Se₃ by over half."], "caution": "Some of these results are doubtful; see the notes after them.", "values": {"sites": {"Y": {"Vzz_1e21_V_per_m2": 5.47, "asymmetry": 0.75}, "Mg": {"Vzz_1e21_V_per_m2": -0.59, "asymmetry": 0.67, "isotope": "25Mg", "quadrupole_coupling_size_MHz": 2.84, "highest_NQR_line_MHz": 0.794}, "Ir": {"Vzz_1e21_V_per_m2": 15.0, "asymmetry": 0.0, "Vzz_axis": "along c", "isotope": "191Ir", "quadrupole_coupling_size_MHz": 295, "highest_NQR_line_MHz": 148}, "Zn": {"Vzz_1e21_V_per_m2": null}}}, "structure": {"cell": {"a": 7.344, "c": 4.041}, "sites": [["Y", "3f", 0.4205, 0, 0], ["Mg", "3g", 0.7508, 0, 0.5], ["Ir", "2d", "1/3", "2/3", 0.5], ["Zn", "1a", 0, 0, 0]], "relaxed_in": "r²SCAN", "starting_structure": "a calculated one from the Open Quantum Materials Database"}, "ground_state": {"method": "r²SCAN", "program": "dft", "energy_above_hull_meV_per_atom": 26, "magnetic_order": "none"}, "notes_on_the_results": {"notes": ["In 10²¹ V/m², Vzz comes out as +1.34 (asymmetry 0.00) at Zn. That isn't given as a value, since it changes much with the k-points.", "By Löwdin's projections in the DFT code, Ir's d orbitals hold 8.39 electrons, and dxy + dx²−y² − (dxz + dyz)/2 − dz² is +0.02, with z along the axis of Vzz. These counts move charge from anions to cations, so they compare only between sites with like neighbours, and to about 0.03 electron. A positive imbalance makes Vzz more positive, but uneven p orbitals, which aren't counted, often outweigh it.", "The gradient at Ir is less sure than the known error says.", "At Y and Mg, a coarser mesh of k-points may change the gradient by up to a quarter, or by 0.04 × 10²¹ V/m² where it is small."]}, "run_times": {"this_property": ["r²SCAN single point with electric field gradients (9 atoms, 2,420 k-points): 2.3 min on 4 vCPUs (Intel Xeon).", "r²SCAN single point with electric field gradients on a coarser k-mesh as a check (9 atoms, 1,296 k-points): 74 s on 4 vCPUs (Intel Xeon).", "r²SCAN single point (9 atoms, 588 k-points): 29 s on 4 vCPUs (AMD EPYC).", "Together these used 16 vCPU-minutes."]}}